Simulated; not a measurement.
{"formula": "Mn4CoIrSi2", "space_group": "P-4m2", "property": "magnetic moments under pressure", "method": {"name": "r²SCAN, from cells of slightly less and more volume with the shape and atoms relaxed, at 0 K", "program": "dft", "known_error": "In our tests of r²SCAN on three strongly magnetic metals, the net moment's fall with pressure was within 12% of the measured one in two of them, but three times too small in YFe₂, and in 29 crystals whose d ln m/d ln V was 1 or more, another meta-GGA found no magnetic order in half, and typically differed by a factor of two in the rest."}, "notes": ["r²SCAN can give V, Cr or Mn moments that are too large, or that the real metal lacks, and may then make it far too soft. In one test, on ten metals in which a third or more of the atoms were of those elements and had at least 1 μB, three bulk moduli were 24 to 43% below the measured ones, and the rest within 18%.", "The values leave out spin–orbit coupling.", "The remaining notes are on the crystal's structure and ground state.", "r²SCAN puts the magnetic metals Cr, Fe and Co too low in energy beside many of their compounds, so one that has been made can seem unstable, most of all where that element is among its competing phases.", "r²SCAN can give a metal moments that are too large, or that the real one lacks, and can choose the wrong order.", "r²SCAN's large moments on Mn made several metals' volumes over 5% too large in our tests."], "structure": {"cell": {"a": 4.072, "c": 5.788}, "sites": [["Mn", "1a", 0, 0, 0], ["Mn", "1c", 0.5, 0.5, 0.5], ["Mn", "2g", 0, 0.5, 0.2311], ["Co", "1b", 0.5, 0.5, 0], ["Ir", "1d", 0, 0, 0.5], ["Si", "2g", 0, 0.5, 0.7719]], "relaxed_in": "r²SCAN", "starting_structure": "a calculated one from the Open Quantum Materials Database"}, "values": {"log_moment_slope_with_log_volume": 1.13, "hydrostatic_bulk_modulus_GPa": 180}, "ground_state": {"method": "r²SCAN", "program": "dft", "energy_above_hull_meV_per_atom": 122, "magnetic_order": "ferrimagnetic"}, "notes_on_the_results": {"notes": ["With 2% less and more volume (steps of 0.02 in ln V), and the shape and atoms relaxed, in the same magnetic order, the pressure changes by +3.71 and −3.50 GPa, which is a bulk modulus of 180 GPa. Each 1% of volume changes a by 0.30% and c by 0.40%.", "The integral of the spin density's size, which is 1.52 μB per atom, changes by −2.37% when squeezed and by +2.14% when stretched, so d ln m/d ln V is 1.13. The net moment changes by +0.164 and −0.110 μB per formula unit."]}, "run_times": {"this_property": ["r²SCAN relaxation in a fixed cell, 7 runs (8 atoms, 864 k-points, spin-polarised): from 22 s to 34 s (both of those: 3 steps) on 16 vCPUs (AMD EPYC), summing to 3.1 min."]}}